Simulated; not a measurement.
{"formula": "Y2ZnAl2", "space_group": "Immm", "property": "relaxed structure and formation energy", "method": {"name": "r²SCAN", "program": "dft", "known_error": "On alloys and other crystals with few anions or none in our tests, it missed measured formation enthalpies by 0.05 eV per atom and volumes by 1.5% on average. Its competing phases and elements may have used any of our builds. Put on one zero, their energies agreed within 0.13 meV per atom in nine of ten, but about one magnetic run in fifty ended in another state."}, "notes": ["A learned potential took the relaxation's first steps, and DFT finished it. No distortion of lower symmetry was looked for, except any that an order of spins or orbitals brings, so the crystal may be unstable against one.", "The hull is built from a list of measured and predicted phases of these elements, in the same method. Most of those were relaxed by a learned potential and then loosely by DFT, which in a few left the potential's cell as it was.", "In our tests the cohesive energies of 22 transition metals missed by 0.4 eV per atom on average, and a compound carries its elements' errors in proportion.", "The states at the Fermi level are averaged over about 0.1 eV.", "The formation energy is relative to hcp Y (ferromagnetic in r²SCAN, unlike the real metal; the moments lower that metal by about 40 meV per Y atom), hcp Zn and fcc Al."], "caution": "Some of these results are doubtful; see the notes after them.", "values": {"formation_energy_eV_per_atom": -0.423, "energy_above_hull_meV_per_atom": 81, "cohesive_energy_eV_per_atom": 3.8, "band_gap_eV": 0.0, "states_at_fermi_level_per_eV_per_atom": 0.63, "unenhanced_sommerfeld_coefficient_mJ_per_K2_per_mol_of_atoms": 1.48, "density_g_per_cm3": 4.44, "volume_Å3_per_atom": 22.25, "magnetic_order": "ferromagnetic", "kind_of_order_is_decided_in_this_method": true, "net_moment_μB_per_formula_unit": 0.99, "dimensions_of_bonding": 3, "is_polar": false, "nearest_neighbours_Å": {"Zn–Al": 2.55, "Y–Al": 3.14}, "neighbours": {"Y": "6 Al at 3.14 Å, 4 Zn (2 at 3.44 and 2 at 3.46 Å) and 4 Y at 3.63 Å", "Zn": "4 Al at 2.55 Å and 8 Y (4 at 3.44 and 4 at 3.46 Å) [icosahedron]", "Al": "2 Zn at 2.55 Å, 2 Al at 2.73 and 2.97 Å and 6 Y at 3.14 Å"}, "lowest_mixture_of_other_formulas": [{"formula": "YAl2", "space_group": "Fd-3m", "share_of_atoms": 0.6, "formation_energy_eV_per_atom": -0.581, "structure_is_from": "the Materials Project"}, {"formula": "YZn", "space_group": "Pm-3m", "share_of_atoms": 0.4, "formation_energy_eV_per_atom": -0.385, "structure_is_from": "the Materials Project"}], "energy_above_that_mixture_meV_per_atom": 79}, "structure": {"cell": {"a": 4.158, "b": 5.699, "c": 9.388}, "sites": [["Y", "4i", 0, 0, 0.295], ["Zn", "2b", 0, 0.5, 0.5], ["Al", "4g", 0, 0.2603, 0]], "relaxed_in": "r²SCAN", "before_relaxation": {"source": "a calculated one from the Alexandria database", "space_group": "Immm", "cell": {"a": 4.223, "b": 5.618, "c": 9.449}, "sites": [["Y", "4i", 0, 0, 0.296], ["Zn", "2b", 0, 0.5, 0.5], ["Al", "4g", 0, 0.2604, 0]]}}, "notes_on_the_results": {"notes": ["The crystal lies 81 meV per atom above another structure of this formula, one from Alexandria in space group C2/m. That structure has a formation energy of −0.505 eV per atom and 22.3 Å³ per atom, and is listed with 10 atoms in its primitive cell. On its own mesh of k-points, that structure's gap is zero in r²SCAN.", "DFT often gives a metal weak moments that the real one lacks, so this one's may not be real."]}, "run_times": {"relaxation_and_ground_state": ["The learned potential PET-MAD, first guess at the structure, which DFT may not use (5 atoms): 16 s on 4 vCPUs (AMD EPYC).", "r²SCAN single point, 11 runs: from 8 s (5 atoms, 300 k-points, light settings) to 34 s (5 atoms, 300 k-points, spin-polarised, light settings) on 4 vCPUs (Intel Xeon), summing to 3.0 min.", "r²SCAN single point, 7 runs (spin-polarised, light settings): from 5 s (10 atoms, 180 k-points) to 17 s (20 atoms, 80 k-points) on 16 vCPUs, summing to 61 s.", "r²SCAN relaxation, 2 runs (5 atoms): 7 s (864 k-points, 4 steps) and 10 s (320 k-points, spin-polarised, 5 steps) on 16 vCPUs (Intel Xeon).", "r²SCAN relaxation (5 atoms, 320 k-points, 6 steps): 18 s on 4 vCPUs (Intel Xeon).", "r²SCAN single point with band energies (5 atoms, 864 k-points, bands at 313 k-points, spin-polarised): 24 s on 16 vCPUs (Intel Xeon).", "Together these used 41 vCPU-minutes."]}}